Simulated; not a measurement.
{"series": "ZrO2 with 2 Sn on cation sites and n uncompensated anion vacancies, in a cell of 32 formula units, stress-free", "what_changes": "the number n", "about": "These values are gathered from the members' own records, and the series may have further members that aren't given here. A pair of members is compared in the methods that have both. The methods disagree on it if two put it in opposite orders, each by more than any stated margin, and it's otherwise too close to tell if one is within that margin. Signs are counted likewise. A percentage is null where the mean size is within the margin. Agreement between methods doesn't show that they're right.", "quantities": [{"quantity": "the monoclinic (P2₁/c) phase's energy over the polar phase's, in meV per formula unit", "methods_and_checks": ["DFT, from structures that the learned potential PET-MAD proposed. Each semilocal functional has its own relaxations, and any other method is a single point on those of r²SCAN+rVV10. The nearest checks against measurements follow, for r²SCAN+rVV10. The tetragonal phase's energy over the monoclinic's at 0 K, against the heats of that change in hot HfO2 and ZrO2: 28% too high on 2 values (mark 30%); the change is 98% off. This missed our marks. Whether the dopants with which one lab found a high remanent polarisation (Y, La, Sr, Ba, Nd, Sm and Er) favour polar over monoclinic HfO2, at 6.25%, more than those with a low one (Al, Ga, In, Mg, Co and Ni): 42 of 42 pairs go the right way. This met our marks. The order within either group wasn't tested. Which way HfO2's phases move with more Y, Sr, Ba, Mg or Ce, against experiment: 5 of 6 go the right way. This met our marks. The wrong one is Mg's."], "members": [{"member": "n = 0 (Zr30Sn2O64)", "r²SCAN+rVV10": -29.9, "r²SCAN": -45.8, "PBEsol": -47.5, "LDA": -34.6, "HSE06": -57.7}, {"member": "n = 1 (Zr30Sn2O63)", "r²SCAN+rVV10": -22.9, "r²SCAN": -37.4, "PBEsol": -39.6, "LDA": -27.6, "HSE06": -48.0}, {"member": "n = 2 (Zr30Sn2O62)", "r²SCAN+rVV10": -16.3, "r²SCAN": -28.5, "PBEsol": -32.1, "LDA": -21.8, "HSE06": -36.7}], "agreement": {"margin": 2.0, "all methods": {"on_each_member's_sign": {"agree": 3, "disagree": 0}, "on_each_pair's_order": {"agree": 3, "disagree": 0}}, "r²SCAN against r²SCAN+rVV10": {"on_each_member's_sign": {"agree": 3, "disagree": 0}, "on_each_pair's_order": {"agree": 3, "disagree": 0}, "mean_difference": -14.2, "mean_absolute_difference_as_percent_of_the_mean_size": 61.6, "mean_absolute_difference_in_changes_between_members_as_percent_of_their_mean_size": 27.2}, "PBEsol against r²SCAN+rVV10": {"on_each_member's_sign": {"agree": 3, "disagree": 0}, "on_each_pair's_order": {"agree": 3, "disagree": 0}, "mean_difference": -16.7, "mean_absolute_difference_as_percent_of_the_mean_size": 72.5, "mean_absolute_difference_in_changes_between_members_as_percent_of_their_mean_size": 13.2}, "LDA against r²SCAN+rVV10": {"on_each_member's_sign": {"agree": 3, "disagree": 0}, "on_each_pair's_order": {"agree": 3, "disagree": 0}, "mean_difference": -4.97, "mean_absolute_difference_as_percent_of_the_mean_size": 21.6, "mean_absolute_difference_in_changes_between_members_as_percent_of_their_mean_size": 5.9}, "HSE06 against r²SCAN+rVV10": {"on_each_member's_sign": {"agree": 3, "disagree": 0}, "on_each_pair's_order": {"agree": 3, "disagree": 0}, "mean_difference": -24.4, "mean_absolute_difference_as_percent_of_the_mean_size": 106.1, "mean_absolute_difference_in_changes_between_members_as_percent_of_their_mean_size": 54.4}}}, {"quantity": "the tetragonal (P4₂/nmc) phase's energy over the polar phase's, in meV per formula unit", "methods_and_checks": ["DFT, from structures that the learned potential PET-MAD proposed. Each semilocal functional has its own relaxations, and any other method is a single point on those of r²SCAN+rVV10. The nearest checks against measurements follow, for r²SCAN+rVV10. The tetragonal phase's energy over the monoclinic's at 0 K, against the heats of that change in hot HfO2 and ZrO2: 28% too high on 2 values (mark 30%); the change is 98% off. This missed our marks. Whether the dopants with which one lab found a high remanent polarisation (Y, La, Sr, Ba, Nd, Sm and Er) favour polar over monoclinic HfO2, at 6.25%, more than those with a low one (Al, Ga, In, Mg, Co and Ni): 42 of 42 pairs go the right way. This met our marks. The order within either group wasn't tested. Which way HfO2's phases move with more Y, Sr, Ba, Mg or Ce, against experiment: 5 of 6 go the right way. This met our marks. The wrong one is Mg's."], "members": [{"member": "n = 0 (Zr30Sn2O64)", "r²SCAN+rVV10": 25.2, "r²SCAN": 27.6, "PBEsol": 23.6, "LDA": 9.5, "HSE06": 28.1}, {"member": "n = 1 (Zr30Sn2O63)", "r²SCAN+rVV10": 13.6, "r²SCAN": 16.4, "PBEsol": 14.7, "LDA": 1.1, "HSE06": 17.2}, {"member": "n = 2 (Zr30Sn2O62)", "r²SCAN+rVV10": 5.4, "r²SCAN": 9.0, "PBEsol": 6.0, "LDA": -8.0, "HSE06": 9.9}], "agreement": {"margin": 2.0, "all methods": {"on_each_member's_sign": {"agree": 1, "disagree": 1, "too_close_to_tell": 1}, "on_each_pair's_order": {"agree": 3, "disagree": 0}}, "r²SCAN against r²SCAN+rVV10": {"on_each_member's_sign": {"agree": 3, "disagree": 0}, "on_each_pair's_order": {"agree": 3, "disagree": 0}, "mean_difference": 2.93, "mean_absolute_difference_as_percent_of_the_mean_size": 19.9, "mean_absolute_difference_in_changes_between_members_as_percent_of_their_mean_size": 6.1}, "PBEsol against r²SCAN+rVV10": {"on_each_member's_sign": {"agree": 3, "disagree": 0}, "on_each_pair's_order": {"agree": 3, "disagree": 0}, "mean_difference": 0.0333, "mean_absolute_difference_as_percent_of_the_mean_size": 7.5, "mean_absolute_difference_in_changes_between_members_as_percent_of_their_mean_size": 13.6}, "LDA against r²SCAN+rVV10": {"on_each_member's_sign": {"agree": 1, "disagree": 1, "too_close_to_tell": 1}, "on_each_pair's_order": {"agree": 3, "disagree": 0}, "mean_difference": -13.9, "mean_absolute_difference_as_percent_of_the_mean_size": 94.1, "mean_absolute_difference_in_changes_between_members_as_percent_of_their_mean_size": 16.2}, "HSE06 against r²SCAN+rVV10": {"on_each_member's_sign": {"agree": 3, "disagree": 0}, "on_each_pair's_order": {"agree": 3, "disagree": 0}, "mean_difference": 3.67, "mean_absolute_difference_as_percent_of_the_mean_size": 24.9, "mean_absolute_difference_in_changes_between_members_as_percent_of_their_mean_size": 8.1}}}, {"quantity": "the polar phase's gap, in eV", "methods_and_checks": ["DFT, from structures that the learned potential PET-MAD proposed. Each semilocal functional has its own relaxations, and any other method is a single point on those of r²SCAN+rVV10. The gap counts a defect's level. The nearest checks against measurements follow. The HSE06 gap, against a film of Hf0.5Zr0.5O2: 6% too high on 1 value (mark 10%). This met our marks."], "members": [{"member": "n = 0 (Zr30Sn2O64)", "r²SCAN+rVV10": 4.2, "r²SCAN": 4.2, "PBEsol": 3.55, "LDA": 3.6, "HSE06": 5.29}, {"member": "n = 1 (Zr30Sn2O63)", "r²SCAN+rVV10": 2.76, "r²SCAN": 2.76, "PBEsol": 2.33, "LDA": 2.32, "HSE06": 3.43}, {"member": "n = 2 (Zr30Sn2O62)", "r²SCAN+rVV10": 2.75, "r²SCAN": 2.77, "PBEsol": 2.36, "LDA": 2.34, "HSE06": 3.39}], "agreement": {"margin": 0.03, "all methods": {"on_each_member's_sign": {"agree": 3, "disagree": 0}, "on_each_pair's_order": {"agree": 2, "disagree": 0, "too_close_to_tell": 1}}, "r²SCAN against r²SCAN+rVV10": {"on_each_member's_sign": {"agree": 3, "disagree": 0}, "on_each_pair's_order": {"agree": 2, "disagree": 0, "too_close_to_tell": 1}, "mean_difference": 0.00667, "mean_absolute_difference_as_percent_of_the_mean_size": 0.2, "mean_absolute_difference_in_changes_between_members_as_percent_of_their_mean_size": 1.4}, "PBEsol against r²SCAN+rVV10": {"on_each_member's_sign": {"agree": 3, "disagree": 0}, "on_each_pair's_order": {"agree": 2, "disagree": 0, "too_close_to_tell": 1}, "mean_difference": -0.49, "mean_absolute_difference_as_percent_of_the_mean_size": 15.1, "mean_absolute_difference_in_changes_between_members_as_percent_of_their_mean_size": 17.9}, "LDA against r²SCAN+rVV10": {"on_each_member's_sign": {"agree": 3, "disagree": 0}, "on_each_pair's_order": {"agree": 2, "disagree": 0, "too_close_to_tell": 1}, "mean_difference": -0.483, "mean_absolute_difference_as_percent_of_the_mean_size": 14.9, "mean_absolute_difference_in_changes_between_members_as_percent_of_their_mean_size": 13.1}, "HSE06 against r²SCAN+rVV10": {"on_each_member's_sign": {"agree": 3, "disagree": 0}, "on_each_pair's_order": {"agree": 2, "disagree": 0, "too_close_to_tell": 1}, "mean_difference": 0.8, "mean_absolute_difference_as_percent_of_the_mean_size": 24.7, "mean_absolute_difference_in_changes_between_members_as_percent_of_their_mean_size": 31.0}}}, {"quantity": "the barrier to uniform reversal by the tetragonal structure, in meV per formula unit", "methods_and_checks": ["DFT, from structures that the learned potential PET-MAD proposed. Each semilocal functional has its own relaxations, and any other method is a single point on those of r²SCAN+rVV10. A barrier is its top over the starting state, so it leaves out the larger climb from any lower structure on the way. Barriers have no measured values. The nearest checks against measurements follow, for r²SCAN+rVV10. The steepest slope of a uniform reversal's energy against its polarisation, on the route where it's least, against the coercive fields along c of (111) HfO2 films with Ce, Y or Zr: 7.7 times as large on 5 values (mark 50%). This missed our marks. Films switch by nuclei and moving walls."], "members": [{"member": "n = 0 (Zr30Sn2O64)", "r²SCAN+rVV10": 39.7, "r²SCAN": 38.4, "PBEsol": 37.9, "LDA": 35.9, "HSE06": 37.7}, {"member": "n = 1 (Zr30Sn2O63)", "r²SCAN+rVV10": 39.3, "r²SCAN": 37.6, "PBEsol": 38.4, "LDA": 37.3, "HSE06": 37.0}, {"member": "n = 2 (Zr30Sn2O62)", "note": "No value, as the reversed state relaxed to a structure nearer to the tetragonal phase."}], "agreement": {"margin": 2.0, "all methods": {"on_each_member's_sign": {"agree": 2, "disagree": 0}, "on_each_pair's_order": {"agree": 0, "disagree": 0, "too_close_to_tell": 1}}, "r²SCAN against r²SCAN+rVV10": {"on_each_member's_sign": {"agree": 2, "disagree": 0}, "on_each_pair's_order": {"agree": 0, "disagree": 0, "too_close_to_tell": 1}, "mean_difference": -1.5, "mean_absolute_difference_as_percent_of_the_mean_size": 3.8, "mean_absolute_difference_in_changes_between_members_as_percent_of_their_mean_size": null}, "PBEsol against r²SCAN+rVV10": {"on_each_member's_sign": {"agree": 2, "disagree": 0}, "on_each_pair's_order": {"agree": 0, "disagree": 0, "too_close_to_tell": 1}, "mean_difference": -1.35, "mean_absolute_difference_as_percent_of_the_mean_size": 3.4, "mean_absolute_difference_in_changes_between_members_as_percent_of_their_mean_size": null}, "LDA against r²SCAN+rVV10": {"on_each_member's_sign": {"agree": 2, "disagree": 0}, "on_each_pair's_order": {"agree": 0, "disagree": 0, "too_close_to_tell": 1}, "mean_difference": -2.9, "mean_absolute_difference_as_percent_of_the_mean_size": 7.3, "mean_absolute_difference_in_changes_between_members_as_percent_of_their_mean_size": null}, "HSE06 against r²SCAN+rVV10": {"on_each_member's_sign": {"agree": 2, "disagree": 0}, "on_each_pair's_order": {"agree": 0, "disagree": 0, "too_close_to_tell": 1}, "mean_difference": -2.15, "mean_absolute_difference_as_percent_of_the_mean_size": 5.4, "mean_absolute_difference_in_changes_between_members_as_percent_of_their_mean_size": null}}}, {"quantity": "the barrier to uniform reversal across the cation planes, in meV per formula unit", "methods_and_checks": ["DFT, from structures that the learned potential PET-MAD proposed. Each semilocal functional has its own relaxations, and any other method is a single point on those of r²SCAN+rVV10. A barrier is its top over the starting state, so it leaves out the larger climb from any lower structure on the way. Barriers have no measured values. The nearest checks against measurements follow, for r²SCAN+rVV10. The steepest slope of a uniform reversal's energy against its polarisation, on the route where it's least, against the coercive fields along c of (111) HfO2 films with Ce, Y or Zr: 7.7 times as large on 5 values (mark 50%). This missed our marks. Films switch by nuclei and moving walls."], "members": [{"member": "n = 0 (Zr30Sn2O64)", "r²SCAN+rVV10": 129.5, "r²SCAN": 143.6, "PBEsol": 134.8, "LDA": 130.1, "HSE06": 164.3}, {"member": "n = 1 (Zr30Sn2O63)", "r²SCAN+rVV10": 121.3, "r²SCAN": 134.6, "PBEsol": 126.0, "LDA": 121.6, "HSE06": 154.8}, {"member": "n = 2 (Zr30Sn2O62)", "r²SCAN+rVV10": 113.6, "r²SCAN": 126.0, "PBEsol": 116.5, "LDA": 112.0, "HSE06": 145.4}], "agreement": {"margin": 2.0, "all methods": {"on_each_member's_sign": {"agree": 3, "disagree": 0}, "on_each_pair's_order": {"agree": 3, "disagree": 0}}, "r²SCAN against r²SCAN+rVV10": {"on_each_member's_sign": {"agree": 3, "disagree": 0}, "on_each_pair's_order": {"agree": 3, "disagree": 0}, "mean_difference": 13.3, "mean_absolute_difference_as_percent_of_the_mean_size": 10.9, "mean_absolute_difference_in_changes_between_members_as_percent_of_their_mean_size": 10.7}, "PBEsol against r²SCAN+rVV10": {"on_each_member's_sign": {"agree": 3, "disagree": 0}, "on_each_pair's_order": {"agree": 3, "disagree": 0}, "mean_difference": 4.3, "mean_absolute_difference_as_percent_of_the_mean_size": 3.5, "mean_absolute_difference_in_changes_between_members_as_percent_of_their_mean_size": 15.1}, "LDA against r²SCAN+rVV10": {"on_each_member's_sign": {"agree": 3, "disagree": 0}, "on_each_pair's_order": {"agree": 3, "disagree": 0}, "mean_difference": -0.233, "mean_absolute_difference_as_percent_of_the_mean_size": 0.7, "mean_absolute_difference_in_changes_between_members_as_percent_of_their_mean_size": 13.8}, "HSE06 against r²SCAN+rVV10": {"on_each_member's_sign": {"agree": 3, "disagree": 0}, "on_each_pair's_order": {"agree": 3, "disagree": 0}, "mean_difference": 33.4, "mean_absolute_difference_as_percent_of_the_mean_size": 27.5, "mean_absolute_difference_in_changes_between_members_as_percent_of_their_mean_size": 18.9}}}, {"quantity": "the barrier on the lowest free path found, in meV per formula unit", "methods_and_checks": ["DFT, from structures that the learned potential PET-MAD proposed. Each semilocal functional has its own relaxations, and any other method is a single point on those of r²SCAN+rVV10. A barrier is its top over the starting state, so it leaves out the larger climb from any lower structure on the way. On a free path the rows of atoms needn't reverse in step, so its barrier depends on the cell's size. The main method is r²SCAN+rVV10. The other methods have only the saddle that is highest in the main one. Barriers have no measured values. The nearest checks against measurements follow, for r²SCAN+rVV10. The steepest slope of a uniform reversal's energy against its polarisation, on the route where it's least, against the coercive fields along c of (111) HfO2 films with Ce, Y or Zr: 7.7 times as large on 5 values (mark 50%). This missed our marks. Films switch by nuclei and moving walls."], "members": [{"member": "n = 0 (Zr30Sn2O64)", "note": "Its own record lists a doubt. The free path's top lies at 2.15 eV a cell in PET-MAD and 1.10 in r²SCAN+rVV10, where an atom has moved 0.52 Å from the path. So the search is a poor guide here, and it wasn't tested that this saddle still joins the two states.", "r²SCAN+rVV10": 34.4, "r²SCAN": 32.4, "PBEsol": 34.3, "LDA": 33.0, "HSE06": 31.3}, {"member": "n = 1 (Zr30Sn2O63)", "r²SCAN+rVV10": 33.7, "r²SCAN": 32.5, "PBEsol": 33.2, "LDA": 30.7, "HSE06": 31.8}, {"member": "n = 2 (Zr30Sn2O62)", "note": "Not every route had a reversed state to search towards.", "r²SCAN+rVV10": 32.3, "r²SCAN": 38.8, "PBEsol": 32.6, "LDA": 29.6, "HSE06": 46.2}], "agreement": {"margin": 2.0, "all methods": {"on_each_member's_sign": {"agree": 3, "disagree": 0}, "on_each_pair's_order": {"agree": 0, "disagree": 1, "too_close_to_tell": 2}}, "r²SCAN against r²SCAN+rVV10": {"on_each_member's_sign": {"agree": 3, "disagree": 0}, "on_each_pair's_order": {"agree": 0, "disagree": 1, "too_close_to_tell": 2}, "mean_difference": 1.1, "mean_absolute_difference_as_percent_of_the_mean_size": 9.7, "mean_absolute_difference_in_changes_between_members_as_percent_of_their_mean_size": null}, "PBEsol against r²SCAN+rVV10": {"on_each_member's_sign": {"agree": 3, "disagree": 0}, "on_each_pair's_order": {"agree": 0, "disagree": 0, "too_close_to_tell": 3}, "mean_difference": -0.1, "mean_absolute_difference_as_percent_of_the_mean_size": 0.9, "mean_absolute_difference_in_changes_between_members_as_percent_of_their_mean_size": null}, "LDA against r²SCAN+rVV10": {"on_each_member's_sign": {"agree": 3, "disagree": 0}, "on_each_pair's_order": {"agree": 1, "disagree": 0, "too_close_to_tell": 2}, "mean_difference": -2.37, "mean_absolute_difference_as_percent_of_the_mean_size": 7.1, "mean_absolute_difference_in_changes_between_members_as_percent_of_their_mean_size": null}, "HSE06 against r²SCAN+rVV10": {"on_each_member's_sign": {"agree": 3, "disagree": 0}, "on_each_pair's_order": {"agree": 0, "disagree": 1, "too_close_to_tell": 2}, "mean_difference": 2.97, "mean_absolute_difference_as_percent_of_the_mean_size": 18.8, "mean_absolute_difference_in_changes_between_members_as_percent_of_their_mean_size": null}}}, {"quantity": "the polarisation that reverses by the tetragonal structure, in μC/cm²", "methods_and_checks": ["DFT, from structures that the learned potential PET-MAD proposed. Each semilocal functional has its own relaxations, and any other method is a single point on those of r²SCAN+rVV10. The nearest checks against measurements follow, for r²SCAN+rVV10. The polarisation by the tetragonal route, against spontaneous ones inferred from Y-doped HfO2 films: 12% off on 3 values (mark 20%). This met our marks. That polarisation, against √3 times the remanent one of (111) HfO2 films with Ce, Y or Zr: 2.1 times as large on 5 values (mark 20%); the changes are 46% off; 2 of 2 go the right way. This missed our marks. A remanent value counts only the part of a film that is polar and switches."], "members": [{"member": "n = 0 (Zr30Sn2O64)", "r²SCAN+rVV10": 51.8, "r²SCAN": 48.8, "PBEsol": 52.5, "LDA": 54.9}, {"member": "n = 1 (Zr30Sn2O63)", "r²SCAN+rVV10": 47.7, "r²SCAN": 44.8, "PBEsol": 48.4, "LDA": 50.7}, {"member": "n = 2 (Zr30Sn2O62)", "note": "No value, as the reversed state relaxed to a structure nearer to the tetragonal phase."}], "agreement": {"margin": 0.3, "all methods": {"on_each_member's_sign": {"agree": 2, "disagree": 0}, "on_each_pair's_order": {"agree": 1, "disagree": 0}}, "r²SCAN against r²SCAN+rVV10": {"on_each_member's_sign": {"agree": 2, "disagree": 0}, "on_each_pair's_order": {"agree": 1, "disagree": 0}, "mean_difference": -2.95, "mean_absolute_difference_as_percent_of_the_mean_size": 5.9, "mean_absolute_difference_in_changes_between_members_as_percent_of_their_mean_size": 2.4}, "PBEsol against r²SCAN+rVV10": {"on_each_member's_sign": {"agree": 2, "disagree": 0}, "on_each_pair's_order": {"agree": 1, "disagree": 0}, "mean_difference": 0.7, "mean_absolute_difference_as_percent_of_the_mean_size": 1.4, "mean_absolute_difference_in_changes_between_members_as_percent_of_their_mean_size": 0.0}, "LDA against r²SCAN+rVV10": {"on_each_member's_sign": {"agree": 2, "disagree": 0}, "on_each_pair's_order": {"agree": 1, "disagree": 0}, "mean_difference": 3.05, "mean_absolute_difference_as_percent_of_the_mean_size": 6.1, "mean_absolute_difference_in_changes_between_members_as_percent_of_their_mean_size": 2.4}}}, {"quantity": "the polarisation that reverses across the cation planes, in μC/cm²", "methods_and_checks": ["DFT, from structures that the learned potential PET-MAD proposed. Each semilocal functional has its own relaxations, and any other method is a single point on those of r²SCAN+rVV10. The nearest checks against measurements follow, for r²SCAN+rVV10. The polarisation by the tetragonal route, against spontaneous ones inferred from Y-doped HfO2 films: 12% off on 3 values (mark 20%). This met our marks. That polarisation, against √3 times the remanent one of (111) HfO2 films with Ce, Y or Zr: 2.1 times as large on 5 values (mark 20%); the changes are 46% off; 2 of 2 go the right way. This missed our marks. A remanent value counts only the part of a film that is polar and switches."], "members": [{"member": "n = 0 (Zr30Sn2O64)", "r²SCAN+rVV10": 68.5, "r²SCAN": 70.8, "PBEsol": 68.2, "LDA": 67.6}, {"member": "n = 1 (Zr30Sn2O63)", "r²SCAN+rVV10": 67.2, "r²SCAN": 69.1, "PBEsol": 66.8, "LDA": 66.3}, {"member": "n = 2 (Zr30Sn2O62)", "r²SCAN+rVV10": 65.7, "r²SCAN": 67.5, "PBEsol": 65.3, "LDA": 65.0}], "agreement": {"margin": 0.3, "all methods": {"on_each_member's_sign": {"agree": 3, "disagree": 0}, "on_each_pair's_order": {"agree": 3, "disagree": 0}}, "r²SCAN against r²SCAN+rVV10": {"on_each_member's_sign": {"agree": 3, "disagree": 0}, "on_each_pair's_order": {"agree": 3, "disagree": 0}, "mean_difference": 2.0, "mean_absolute_difference_as_percent_of_the_mean_size": 3.0, "mean_absolute_difference_in_changes_between_members_as_percent_of_their_mean_size": 17.9}, "PBEsol against r²SCAN+rVV10": {"on_each_member's_sign": {"agree": 3, "disagree": 0}, "on_each_pair's_order": {"agree": 3, "disagree": 0}, "mean_difference": -0.367, "mean_absolute_difference_as_percent_of_the_mean_size": 0.5, "mean_absolute_difference_in_changes_between_members_as_percent_of_their_mean_size": 3.6}, "LDA against r²SCAN+rVV10": {"on_each_member's_sign": {"agree": 3, "disagree": 0}, "on_each_pair's_order": {"agree": 3, "disagree": 0}, "mean_difference": -0.833, "mean_absolute_difference_as_percent_of_the_mean_size": 1.2, "mean_absolute_difference_in_changes_between_members_as_percent_of_their_mean_size": 7.1}}}]}